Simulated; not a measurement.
{"formula": "BaLaNi10", "space_group": "Pmmm", "property": "Bader charges", "method": {"name": "r²SCAN, with Bader's analysis of the density", "program": "our DFT code", "known_error": "In our tests on over 100 crystals, our DFT code's and VASP's mean charges of an element differed by 0.01 e in the median, and by about 0.3 e at most, in perchlorates, where our DFT code's match a calculation with all the electrons."}, "notes": ["A Bader charge is not an oxidation state: in a salt it's usually smaller, and in an alloy it also counts how the atoms share the space.", "Our own script averages the atoms' charges, and gives any maximum of the density on a bond between two like atoms of a non-metal or metalloid to those atoms.", "Electrons between the atoms, as in an electride, count as an atom's unless the density has a maximum there.", "The remaining notes are on the crystal's structure and ground state.", "r²SCAN can give a metal moments that are too large, or that the real one lacks, and can choose the wrong order."], "structure": {"cell": {"a": 3.915, "b": 5.047, "c": 8.752}, "sites": [["Ba", "1a", 0, 0, 0], ["La", "1g", 0, 0.5, 0.5], ["Ni", "1d", 0.5, 0, 0.5], ["Ni", "1f", 0.5, 0.5, 0], ["Ni", "2q", 0, 0, 0.3394], ["Ni", "2r", 0, 0.5, 0.1743], ["Ni", "4v", 0.5, 0.2545, 0.2581]], "relaxed_in": "r²SCAN", "starting_structure": "a calculated one from the Alexandria database"}, "values": {"mean_charges_e": {"Ba": 1.1, "La": 1.45, "Ni": -0.25}, "mean_basin_volumes_Å3": {"Ba": 21.4, "La": 19.1, "Ni": 13.2}}, "ground_state": {"method": "r²SCAN", "program": "our DFT code", "energy_above_hull_meV_per_atom": 65, "magnetic_order": "ferromagnetic"}, "run_times": {"this_property": ["Our DFT code, r²SCAN single point with Bader charges (12 atoms, 504 k-points, spin-polarised): 51 s on 16 vCPUs (AMD EPYC)."]}}